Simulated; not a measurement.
{"formula": "SmRhSn", "space_group": "P-62m", "property": "phonon spectrum", "method": {"name": "harmonic phonons by finite displacements in r²SCAN", "program": "Our DFT code for the forces and phonopy 4.13 for the interpolation, with our own scripts for the force constants and sums", "known_error": "In our tests on crystals that r²SCAN makes metals without moments, the entropy at 298 K was typically 2% from the measured one and at worst 13% too low (13 crystals), the highest optical frequency at Γ, without any longitudinal shift, typically 4% and at worst 14% (14), and the zone's boundary wasn't tested."}, "notes": ["The force constants are from frozen waves at 6 distinct wavevectors, on a superlattice that is at least 15 Å across.", "The electrons are smeared by 0.15 eV, which weakens any anomaly that comes from the Fermi surface.", "The sums over the modes are given whether or not the crystal survives to each temperature, and leave out anharmonicity, thermal expansion and the electrons' part.", "The sums also lack the part of the 4f electrons that are held in the core.", "The k-points can move a metal's low modes far: in our tests a denser mesh raised one by half in one metal, and made a large imaginary one real in another.", "An instability that the Fermi surface causes between the calculated wavevectors could be missed, as could a weak one to a uniform strain.", "The Debye temperature is that of a Debye spectrum with the same mean frequency, and can lie far from the usual one, which rests on the sound waves.", "The dispersion's lines are in the reciprocal axes of the conventional cell, and run from Γ up to the wave that doubles the primitive cell. A point with * is interpolated, which is least sure for the lowest branches, and can make a real mode imaginary.", "Our tests of these vibrations against measurement had no crystal with a partly filled 4f shell in the core.", "The values leave out spin–orbit coupling.", "The remaining notes are on the crystal's structure and ground state.", "Sm is calculated as trivalent, with its 4f electrons held in the core, so their moment and levels are left out. Its PAW file is pslibrary's, regenerated with an added f projector that was set by agreement with VASP.", "The ground state's values with spin–orbit coupling are our DFT code's without it, plus the changes that VASP finds in r²SCAN, since our DFT code can't add it with our PAW files that hold 4f electrons in the core."], "caution": "The crystal's structure or ground state is in some doubt; see the notes after the results.", "structure": {"cell": {"a": 7.551, "c": 3.948}, "sites": [["Sm", "3f", 0.4101, 0, 0], ["Rh", "1a", 0, 0, 0], ["Rh", "2d", "1/3", "2/3", 0.5], ["Sn", "3g", 0.7438, 0, 0.5]], "relaxed_in": "r²SCAN", "starting_structure": "a calculated one from the Materials Project"}, "values": {"has_imaginary_modes": false, "highest_frequency_cm-1": 193, "optical_frequencies_at_gamma_cm-1": [78, 78, 87, 89, 90, 90, 100, 100, 108, 109, 118, 118, 124, 124, 125, 131, 131, 147, 147, 157, 157, 157, 165, 182], "frequencies_at_zone_boundary_cm-1": {"M": [46, 52, 56, 64, 74, 89, 90, 92, 94, 98, 104, 109, 112, 113, 116, 117, 119, 124, 135, 136, 139, 140, 144, 161, 161, 166, 182], "A": [61, 61, 78, 85, 86, 86, 89, 89, 97, 99, 99, 106, 106, 107, 111, 120, 121, 121, 122, 132, 132, 145, 155, 155, 171, 171, 193], "L": [63, 66, 70, 73, 78, 79, 89, 90, 93, 95, 99, 101, 101, 106, 111, 120, 122, 122, 131, 134, 142, 148, 149, 160, 163, 169, 191]}, "dispersion_cm-1": {"(ζ, 0, 0)": {"ζ = 0": [0, 0, 0, 78, 78, 87, 89, 90, 90, 100, 100, 108, 109, 118, 118, 123, 123, 125, 131, 131, 147, 147, 157, 157, 157, 165, 182], "ζ = 1/4*": [24, 31, 52, 70, 78, 82, 86, 90, 91, 103, 105, 106, 112, 116, 117, 120, 121, 123, 133, 137, 140, 144, 151, 160, 160, 165, 182], "ζ = 1/2": [46, 52, 56, 64, 74, 89, 90, 92, 94, 98, 104, 109, 112, 113, 116, 117, 119, 124, 135, 136, 139, 140, 144, 161, 161, 166, 182]}, "(ζ, ζ, 0)": {"ζ = 0": [0, 0, 0, 78, 78, 87, 89, 90, 90, 100, 100, 108, 109, 118, 118, 123, 123, 125, 131, 131, 147, 147, 157, 157, 157, 165, 182], "ζ = 1/3*": [58, 58, 61, 67, 70, 70, 93, 93, 101, 104, 106, 106, 112, 115, 115, 117, 119, 119, 137, 138, 138, 139, 139, 159, 165, 165, 182], "ζ = 1/2": [46, 52, 56, 64, 74, 89, 90, 92, 94, 98, 104, 109, 112, 113, 116, 117, 119, 124, 135, 136, 139, 140, 144, 161, 161, 166, 182]}, "(0, 0, ζ)": {"ζ = 0": [0, 0, 0, 78, 78, 87, 89, 90, 90, 100, 100, 108, 109, 118, 118, 123, 123, 125, 131, 131, 147, 147, 157, 157, 157, 165, 182], "ζ = 1/4": [47, 47, 60, 80, 80, 81, 85, 88, 88, 101, 101, 104, 104, 107, 107, 117, 118, 118, 139, 139, 142, 152, 152, 158, 163, 163, 184], "ζ = 1/2": [61, 61, 78, 85, 86, 86, 89, 89, 97, 99, 99, 106, 106, 107, 111, 120, 121, 121, 122, 132, 132, 145, 155, 155, 171, 171, 193]}}, "density_of_states": {"bin_width_cm-1": 10, "percent_of_modes": [0, 0, 1, 1, 1, 2, 6, 7, 8, 10, 12, 12, 6, 9, 7, 5, 8, 0, 3, 1]}, "mean_frequency_cm-1": 112, "mean_frequency_by_element_cm-1": {"Sm": 100, "Rh": 113, "Sn": 125}, "debye_temperature_of_the_mean_frequency_K": 216, "widest_gap_cm-1": 11, "branch_groups": [{"branches": 26, "range_cm-1": [0, 171], "kinetic_energy_percent": {"Sm": 34, "Sn": 33, "Rh": 33}}, {"branches": 1, "range_cm-1": [182, 193], "kinetic_energy_percent": {"Rh": 50, "Sn": 46}}], "zero_point_energy_meV_per_atom": 20.9, "vibrational_free_energy_meV_per_atom": {"50 K": 20, "100 K": 14, "200 K": -13, "298 K": -51, "600 K": -212, "1000 K": -486}, "vibrational_entropy_J_per_K_mol_atoms": {"50 K": 6.0, "100 K": 17.2, "200 K": 32.5, "298 K": 42.1, "600 K": 59.3, "1000 K": 71.9}, "isochoric_heat_capacity_J_per_K_mol_atoms": {"50 K": 11.6, "100 K": 19.9, "200 K": 23.5, "298 K": 24.3, "600 K": 24.8, "1000 K": 24.9}, "isochoric_specific_heat_at_298_K_J_per_g_K": 0.196, "mean_on_site_force_constant_N_per_m": {"Sm": 97, "Rh": 84, "Sn": 119}, "rms_displacement_along_one_axis_at_298_K_Å": {"Sm": 0.09, "Rh": 0.095, "Sn": 0.089}, "rms_displacement_along_one_axis_at_0_K_Å": {"Sm": 0.036, "Rh": 0.04, "Sn": 0.037}, "rms_displacement_by_axis_at_298_K_Å": {"Sm": {"c": 0.09, "perpendicular to c": 0.09}, "Rh": {"c": 0.104, "perpendicular to c": 0.09}, "Sn": {"c": 0.095, "perpendicular to c": 0.086}}}, "ground_state": {"method": "r²SCAN", "program": "our DFT code", "energy_above_hull_meV_per_atom": 0, "magnetic_order_without_4f_moments": "none"}, "notes_on_the_results": {"notes": ["The zone's boundary is listed only where a wave doubles the cell. The softest mode there has 36% of its kinetic energy on Sn, 33% on Rh and 31% on Sm, and moves the atoms mostly perpendicular to c.", "The remaining notes are on the crystal's structure and ground state.", "Learned potentials relaxed some other structures of this formula and put them higher, and DFT didn't calculate them, so one may still be lower."]}, "run_times": {"this_property": ["Our DFT code, r²SCAN single point (9 atoms, 768 k-points): 68 s on 4 vCPUs (Intel Xeon).", "Our DFT code, r²SCAN single point, 39 runs: from 59 s (9 atoms, 768 k-points) to 14 min (36 atoms, 192 k-points) on 16 vCPUs, summing to 3.0 h.", "phonopy, phonon spectrum and thermal properties from given force constants (9 atoms): 1 s on 4 vCPUs (AMD EPYC).", "phonopy, phonon density of states from given force constants (9 atoms): 2 s on 4 vCPUs (AMD EPYC).", "phonopy, phonon dispersion from given force constants (9 atoms): 3 s on 4 vCPUs (AMD EPYC).", "Together these used 47 vCPU-hours."]}}